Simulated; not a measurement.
{"formula": "SnTe", "space_group": "R3m", "property": "electronic permittivity and Born charges", "method": {"name": "HSE06 perturbation theory, with the ions held, on the structure from r²SCAN+rVV10", "program": "dft", "known_error": "In our tests of HSE06 on 19 crystals without moments, the electronic permittivity was typically 2% from the measured one, and at worst 35% too low."}, "notes": ["The indices and the reflectance, at normal incidence, hold well below the gap and above the vibrations, and the polarisability is by Clausius and Mossotti's relation. A single permittivity is a mean over directions, and the single index and the reflectance follow from the mean electronic permittivity. The principal indices are listed lowest first, and the birefringence is their spread.", "Tensors have x along a and y in the plane of a and b, and a Born tensor is that of the atom at its site's listed position, with a row for each direction of the field.", "The structure's stability wasn't tested in HSE06.", "The remaining notes are on the crystal's structure and ground state.", "The ground state's two gaps alone don't show whether spin–orbit coupling has inverted the bands.", "With spin–orbit coupling a gap in r²SCAN+rVV10 is usually too narrow, unless the bands are inverted, so it needn't be nearer the real one than the gap without."], "caution": "Some of these results are doubtful; see the notes after them.", "structure": {"cell": {"a": 4.469, "c": 11.078}, "sites": [["Sn", "3a", 0, 0, 0], ["Te", "3a", 0, 0, 0.4852]], "relaxed_in": "r²SCAN+rVV10", "starting_structure": "a calculated one from the Open Quantum Materials Database"}, "values": {"electronic_permittivity": 38.8, "refractive_index": 6.23, "principal_refractive_indices": [6.121, 6.278, 6.278], "birefringence": 0.158, "reflectance_below_the_gap": 0.523, "electronic_polarisability_Å3_per_formula_unit": 14.1, "electronic_permittivity_tensor": [[39.4, 0, 0], [0, 39.4, 0], [0, 0, 37.5]], "born_charges_e": [{"site": "Sn", "mean": 6.56, "tensor": [[6.79, 0, 0], [0, 6.79, 0], [0, 0, 6.11]]}, {"site": "Te", "mean": -6.56, "tensor": [[-6.79, 0, 0], [0, -6.79, 0], [0, 0, -6.11]]}]}, "measured": ["The measured electronic permittivity is 45, for the crystal whose published structure has space group Fm-3m (quoted by Sihi and Pandey, arXiv:2008.05694, 2020).", "Measured on SnTe (Fm-3m): electronic permittivity 45.", "Measured on SnTe (Fm-3m): refractive index 6.5 (at 1000 nm, 298 K).", "Measured on SnTe (Fm-3m): refractive index 6.5."], "ground_state": {"method": "r²SCAN+rVV10", "program": "dft", "energy_above_hull_meV_per_atom": 0, "magnetic_order": "none"}, "notes_on_the_results": {"notes": ["Where the gap without exact exchange is narrow or closed, as it is here, HSE06's electronic permittivity can be far off.", "Spin–orbit coupling more than halves the gap in r²SCAN+rVV10, so these values, which leave it out, may be far off.", "The remaining notes are on the crystal's structure and ground state.", "In r²SCAN+rVV10, a gap as narrow as this crystal's is often half the real one, or less."]}, "run_times": {"this_property": ["HSE06 single point (2 atoms, 5×5×5 k-mesh): 7 s on 16 vCPUs (AMD EPYC).", "HSE06 DFPT permittivity and Born charges with their ground state (2 atoms, 5×5×5 k-mesh, 10×10×10 non-uniform k-mesh for the field's response in a reduced basis, 3×3×3 k-mesh for the exact exchange in that response): 2.2 min on 16 vCPUs (AMD EPYC).", "Together these used 37 vCPU-minutes."]}}